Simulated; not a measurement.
{"formula": "CePuMg2Hg4", "space_group": "R-3m", "property": "orbital make-up of the electronic states", "method": {"name": "r²SCAN, with Löwdin's projections of the states", "program": "our DFT code", "known_error": "In our tests on 61 crystals, our DFT code and VASP agreed within 0.05 eV on a centre and 1 point on a share nine times in ten, but another choice of orbitals often changes a share by 10 to 60% of itself, and typically moves a centre by 0.1 eV, or by 0.3 for an early metal's d and 0.7 for a metal's p."}, "notes": ["Our DFT code projects the states on free atoms' orbitals, made orthogonal by Löwdin's method, and our own script averages over energy, so counts and shares are approximate.", "A shell's centre is the mean energy of the middle 80% of its filled states, over all its element's atoms, and its marks are the means around their 10% and 90% points. Its count includes its share of the bonds, so a formally empty shell has one too.", "Energies are from the Fermi level, and states are counted down to −12 eV, or −17 for Ce 5d, Pu 6d and Hg 5d. A shell may have gaps between its marks, so its centre is a mean and needn't be a level. Weight in a distant band can pull a mark far out, and the centre too.", "In reality the 5f states of Pu are much changed by spin–orbit coupling and by correlation, which are left out, so their figures are only a rough guide.", "Densities of states are of both spins, and are converged to about 5%, except beside narrow peaks and in dips. Those at the Fermi level are averaged over about 0.1 eV, so beside a steep edge they take in its tail.", "The rest of the states lies in shells that aren't named, such as most elements' outer s, or in no orbital, as between the atoms. Most metals' empty p shells aren't projected on, so their neighbours' counts and shares take in part of that weight.", "The d shells of Ce and Pu are wide enough to take in part of the neighbours' states, so their weight in the filled states and at the Fermi level can be too high.", "These states are calculated without spin–orbit coupling, which would split Ce 4f and Hg 5d.", "The remaining notes are on the crystal's structure and ground state.", "r²SCAN leaves the 4f electron of trivalent Ce at the Fermi level, which can make an insulator a metal. A partly filled 4f shell has several states in r²SCAN, and a calculation can end in one that is up to 0.1 eV per atom above the lowest.", "A partly filled 5f shell has several states in r²SCAN, and a calculation can end in one that is up to 0.1 eV per atom above the lowest, with another gap and another ranking of the magnetic orders. In our tests, r²SCAN's volumes for metals with moments on plutonium ran from 6% too small to 10% too large.", "The ground state's moments on plutonium are the spins alone, without the orbital moments that spin–orbit coupling brings. The real moments on plutonium, and their order, may be quite different, and in many such metals they vanish.", "DFT can miss strong correlation in the 5f bands of plutonium, so the real states at the Fermi level may be quite different.", "r²SCAN can give a metal moments that are too large, or that the real one lacks, and can choose the wrong order."], "values": {"filled_shells": {"Ce 5d": {"electrons_per_atom": 3.0, "centre_eV": -2.19, "lower_mark_eV": -6.7, "upper_mark_eV": -0.4}, "Ce 4f": {"electrons_per_atom": 1.2, "centre_eV": -0.46, "lower_mark_eV": -1.3, "upper_mark_eV": -0.2}, "Pu 6d": {"electrons_per_atom": 3.5, "centre_eV": -2.56, "lower_mark_eV": -7.0, "upper_mark_eV": -0.5}, "Pu 5f": {"electrons_per_atom": 5.6, "centre_eV": -1.02, "lower_mark_eV": -1.6, "upper_mark_eV": -0.3}, "Hg 5d": {"electrons_per_atom": 9.9, "centre_eV": -7.77, "lower_mark_eV": -8.1, "upper_mark_eV": -7.4}}, "states_at_the_fermi_level_per_eV_per_atom": 0.67, "mean_states_per_eV_per_atom_in_ranges_from_the_fermi_level": {"−1.5 to 0 eV": 0.99, "−0.3 to 0 eV": 0.59, "0 to 0.3 eV": 0.8, "0 to 1.5 eV": 1.12}, "shares_at_the_fermi_level_percent": {"Pu 5f": 47, "Ce 5d": 11, "Pu 6d": 9, "Ce 4f": 8, "Hg 5d": 1, "the rest": 24}, "states_at_the_fermi_level_per_eV_per_atom_of_its_element": {"Ce 5d": 0.6, "Ce 4f": 0.42, "Pu 6d": 0.48, "Pu 5f": 2.49, "Hg 5d": 0.017}}, "structure": {"cell": {"a": 5.147, "c": 25.285}, "sites": [["Ce", "3a", 0, 0, 0], ["Pu", "3b", 0, 0, 0.5], ["Mg", "6c", 0, 0, 0.2487], ["Hg", "6c", 0, 0, 0.126], ["Hg", "6c", 0, 0, 0.3769]], "relaxed_in": "r²SCAN", "starting_structure": "a calculated one from the Alexandria database"}, "ground_state": {"method": "r²SCAN", "program": "our DFT code", "energy_above_hull_meV_per_atom": 0, "magnetic_order": "antiferromagnetic"}, "notes_on_the_results": {"notes": ["Within 1.5 eV of the Fermi level the density of states, per eV and atom and averaged over about 0.1 eV, is highest (2.58) at the upper end of that range. Within 1.5 eV of the Fermi level it is lowest (0.52) at +0.90 eV."]}, "run_times": {"this_property": ["Our DFT code, r²SCAN single point with density of states (16 atoms, 175 k-points, 832-point k-mesh for the density of states, spin-polarised): 11 min on 16 vCPUs (AMD EPYC)."]}}